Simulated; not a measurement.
{"formula": "HoCoO3", "space_group": "Pnma", "property": "relaxed structure and ground state", "method": {"name": "revPBE+D3", "program": "our DFT code", "in_general": "The crystal is relaxed with density functional theory in our DFT code, a plane-wave PAW code, using revPBE+D3, with spin. That is revPBE, a GGA functional, with the D3(BJ) correction for dispersion forces. DFT starts from a learned potential's guess (PET-MAD or PET-OMat) where that lies near the starting structure, and from the starting structure too where the guess goes far. A few collinear magnetic orders are tried wherever a moment survives, and the relaxation keeps the starting symmetry unless such an order lowers it. All this is at 0 K, for perfectly ordered crystals, without zero-point energy, spin–orbit coupling or a Hubbard U.", "caveats": ["Holding 4f in the core can leave false steps in formation energy against La and Lu, which keep it in the valence. We haven't measured them in revPBE+D3. A frozen 4f shell overstates the lanthanides' contraction. In our r²SCAN tests against measured cells, insulators' volumes were typically 2% too large with Pr or Nd and 1 to 2% too small with Dy to Tm, against 0.5% too large with Y, La or Lu.", "Our PAW files hold the 4f electrons of Ho in the core, as those of a trivalent ion, so its 4f moments and levels are left out unless a method treats that shell by name."]}, "notes": ["Ho is calculated as trivalent, with its 4f electrons held in the core, so their moment and levels are left out. Its PAW file is pslibrary's, regenerated by Quantum ESPRESSO 7.5's atomic code with an added f projector that was set by agreement with VASP.", "Holding 4f in the core can leave false steps in formation energy against La and Lu, which keep it in the valence. We haven't measured them in revPBE+D3. A frozen 4f shell overstates the lanthanides' contraction. In our r²SCAN tests against measured cells, insulators' volumes were typically 2% too large with Pr or Nd and 1 to 2% too small with Dy to Tm, against 0.5% too large with Y, La or Lu."], "structure": {"cell": {"a": 5.47, "b": 7.338, "c": 5.088}, "sites": [["Ho", "4c", 0.0775, 0.25, 0.477], ["Co", "4a", 0, 0, 0], ["O", "4c", 0.4711, 0.25, 0.6048], ["O", "8d", 0.1968, 0.5513, 0.6886]], "relaxed_in": "revPBE+D3", "starting_structure": "a measured one from the Crystallography Open Database", "before_relaxation": {"space_group": "Pnma", "cell": {"a": 5.416, "b": 7.375, "c": 5.144}, "sites": [["Ho", "4c", 0.068, 0.25, 0.482], ["Co", "4a", 0, 0, 0], ["O", "4c", 0.4747, 0.25, 0.5957], ["O", "8d", 0.1999, 0.5485, 0.6952]]}}, "values": {"volume_Å3_per_atom": 10.21, "density_g_per_cm3": 8.84, "formation_energy_eV_per_atom": -2.297, "band_gap_eV": 0.42, "least_direct_gap_eV": 0.42, "magnetic_order_without_4f_moments": "none"}, "measured": ["Measured at an unlisted temperature: a = 5.416 Å, b = 7.375 Å and c = 5.144 Å (Alonso et al., Journal of Materials Chemistry 16, 1555, 2006; COD 7221402). The relaxed volume is 0.6% smaller. In the measured cell, the relaxed fractional coordinates put every atom within 0.06 Å of its measured place."], "notes_on_the_results": {"notes": ["Relaxed HoCoO₃: space group Pnma, 20 atoms in the primitive cell, 10.21 Å³ per atom, 8.84 g/cm³", "Neighbours: Ho has 8 O at 2.21 to 2.54 Å [1 more O at 3.02 Å]. Co has 6 O (2 at 1.92 and 4 at 1.95 Å) [CoO₆ octahedron]. O1 has 2 Co at 1.92 Å (146° apart) and 2 Ho at 2.21 and 2.25 Å. O2 has 2 Co at 1.95 Å (146° apart) and 3 Ho (1 at 2.26, 1 at 2.41 and 1 at 2.54 Å). The shortest Ho–Co distance is 2.95 Å, Ho–Ho 3.58 Å and Co–Co 3.67 Å.", "Formation energy: −2.297 eV per atom, from hcp Ho (space group P6_3/mmc), ferromagnetic hcp Co (space group P6_3/mmc) and O₂ molecules.", "Magnetism: no moments. No lower state came from starting with parallel or opposed spins. Ho's 4f moment is left out, since its 4f electrons are held in the core.", "Band gap (revPBE+D3): 0.42 eV, direct, at Γ."]}, "run_times": {"this_calculation": ["Our DFT code, revPBE+D3 single point, 7 runs (20 atoms): from 9 s (72 k-points, light settings) to 2.0 min (72 k-points, spin-polarised, light settings) on 4 vCPUs, summing to 4.2 min.", "Our DFT code, revPBE+D3 single point, 4 runs (spin-polarised, light settings): from 25 s (20 atoms, 90 k-points) to 5.5 min (40 atoms, 48 k-points) on 16 vCPUs (AMD EPYC), summing to 8.1 min.", "Our DFT code, revPBE+D3 relaxation (20 atoms, 96 k-points, 7 steps): 51 s on 4 vCPUs (AMD EPYC).", "Our DFT code, revPBE+D3 relaxation, 2 runs (20 atoms, 180 k-points, spin-polarised): 1.8 min (9 steps) and 3.6 min (10 steps) on 16 vCPUs (AMD EPYC).", "Our DFT code, revPBE+D3 single point, with its SCF unconverged (20 atoms, 90 k-points, spin-polarised, light settings): 1.7 min on 4 vCPUs (AMD EPYC).", "Our DFT code, revPBE+D3 single point with band energies (20 atoms, 120 k-points, bands at 138 k-points): 14 s on 16 vCPUs (AMD EPYC).", "Our DFT code, revPBE+D3 single point with band energies (20 atoms, 120 k-points, bands at 4 k-points): 8 s on 4 vCPUs (AMD EPYC).", "s-dftd3, D3 dispersion energies at several volumes (20 atoms): 1 s on 4 vCPUs (Intel Xeon).", "Together these used 4.1 vCPU-hours."]}}